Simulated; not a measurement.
{"formula": "ZnTe2O5", "space_group": "Pbcn", "property": "elastic stiffness", "method": {"name": "r²SCAN, from the stresses under strains of about 1% with the atoms relaxed, at 0 K", "program": "dft", "known_error": "In our tests of r²SCAN on semiconductors and insulators without moments, the bulk modulus was typically 6% from the measured one (167 crystals), and the shear modulus 4%, mostly too high (57)."}, "notes": ["The constants are the independent ones, in Voigt's notation, with x along a and y in the plane of a and b.", "The first three moduli are a polycrystal's, as Hill's means of Reuss's and Voigt's bounds, and they give the sound speeds and the Debye temperature. The hydrostatic bulk modulus is a single crystal's, in the limit of zero pressure. The minimum conductivity is Cahill's estimate of what vibrations alone would carry in the same solid fully disordered, at high temperature, and isn't the crystal's.", "An elastically stable crystal can still have unstable vibrations.", "The values leave out spin–orbit coupling.", "The remaining notes are on the crystal's structure and ground state.", "The gap in r²SCAN is typically 20 to 30% too narrow, by our tests."], "caution": "The crystal's structure or ground state is in some doubt; see the notes after the results.", "structure": {"cell": {"a": 7.275, "b": 10.751, "c": 5.993}, "sites": [["Zn", "4c", 0, 0.0569, 0.25], ["Te", "8d", 0.1337, 0.3456, 0.0086], ["O", "4c", 0, 0.4377, 0.25], ["O", "8d", 0.1486, 0.0648, 0.5468], ["O", "8d", 0.193, 0.2073, 0.1849]], "relaxed_in": "r²SCAN", "starting_structure": "a calculated one from the Alexandria database"}, "values": {"bulk_modulus_GPa": 70.8, "shear_modulus_GPa": 32.1, "young_modulus_GPa": 83.6, "poisson_ratio": 0.3, "elastically_stable": true, "elastic_constants_GPa": {"C11": 114, "C12": 40.2, "C13": 61.0, "C22": 114, "C23": 50.8, "C33": 106, "C44": 28.8, "C55": 44.0, "C66": 30.8}, "density_g_per_cm3": 5.68, "hydrostatic_bulk_modulus_GPa": 70.8, "bulk_modulus_bounds_GPa": [70.8, 70.9], "shear_modulus_bounds_GPa": [31.3, 32.9], "universal_anisotropy_index": 0.26, "bulk_over_shear_modulus": 2.21, "young_moduli_along_x_y_z_GPa": [77.8, 88.0, 64.8], "linear_compressibilities_along_x_y_z_per_TPa": [4.64, 5.25, 4.25], "longitudinal_sound_speed_km_per_s": 4.47, "transverse_sound_speed_km_per_s": 2.38, "mean_sound_speed_km_per_s": 2.66, "debye_temperature_K": 323, "minimum_lattice_thermal_conductivity_W_per_m_K": 0.86}, "ground_state": {"method": "r²SCAN", "program": "dft", "energy_above_hull_meV_per_atom": 25, "magnetic_order": "none"}, "notes_on_the_results": {"notes": ["The remaining notes are on the crystal's structure and ground state.", "Another structure of this formula, one from the Materials Project in space group Pnma, lies 8 meV per atom below the crystal."]}, "run_times": {"this_property": ["r²SCAN relaxation in a fixed cell for the elastic constants, 7 runs (32 atoms, 36 k-points): from 22 s (4 steps) to 63 s (7 steps) on 16 vCPUs (Intel Xeon), summing to 5.7 min."]}}